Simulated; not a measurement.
{"formula": "Ca5Bi6O8Br12", "space_group": "Immm", "property": "relaxed structure and formation energy", "method": {"name": "r²SCAN", "program": "dft", "known_error": "On oxides and halides in our tests, it missed measured formation enthalpies by 0.07 eV per atom and volumes by 1% on average. Its competing phases and elements may have used any of our builds. Put on one zero, their energies agreed within 0.13 meV per atom in nine of ten, but about one magnetic run in fifty ended in another state."}, "notes": ["A learned potential took the relaxation's first steps, and DFT finished it. No distortion of lower symmetry was looked for, except any that an order of spins or orbitals brings, so the crystal may be unstable against one.", "The values with spin–orbit coupling rest on a further run, with no atom moved. All the others leave it out. In our tests on four compounds of Pb, formation energies lay 0.12 eV per atom below measured enthalpies on average without the coupling, and 0.03 below with it.", "The hull is built from a list of measured and predicted phases of these elements, in the same method. Most of those were relaxed by a learned potential and then loosely by DFT, which in a few left the potential's cell as it was.", "Without spin–orbit coupling, which lowers free atoms of Tl, Pb, Bi and Po, the cohesive energy is too high.", "A label such as Ca1 counts that element's sites, in the structure's order.", "Our list of phases has no other structure of this formula, so none was compared.", "The gap in r²SCAN is typically 20 to 30% too narrow, by our tests.", "With spin–orbit coupling a gap in r²SCAN is usually too narrow, so it needn't be nearer the real one than the gap without."], "caution": "Some of these results are doubtful; see the notes after them.", "structure": {"cell": {"a": 5.662, "b": 11.312, "c": 23.133}, "sites": [["Ca", "2a", 0, 0, 0], ["Ca", "4h", 0, 0.2358, 0.5], ["Ca", "4j", 0.5, 0, 0.197], ["Bi", "4i", 0, 0, 0.2981], ["Bi", "8l", 0, 0.2567, 0.2006], ["O", "16o", 0.2426, 0.1281, 0.2493], ["Br", "2b", 0, 0.5, 0.5], ["Br", "2c", 0.5, 0.5, 0], ["Br", "4g", 0, 0.2484, 0], ["Br", "4i", 0, 0, 0.1256], ["Br", "4j", 0.5, 0, 0.3698], ["Br", "8l", 0, 0.2638, 0.3755]], "relaxed_in": "r²SCAN", "before_relaxation": {"source": "a guess, made by putting other elements into another crystal's structure, and relaxing or resizing it with learned potentials", "space_group": "Immm", "cell": {"a": 5.664, "b": 11.334, "c": 23.148}, "sites": [["Ca", "2a", 0, 0, 0], ["Ca", "4h", 0, 0.2347, 0.5], ["Ca", "4j", 0.5, 0, 0.1954], ["Bi", "4i", 0, 0, 0.2976], ["Bi", "8l", 0, 0.2581, 0.2007], ["O", "16o", 0.2428, 0.128, 0.249], ["Br", "2b", 0, 0.5, 0.5], ["Br", "2c", 0.5, 0.5, 0], ["Br", "4g", 0, 0.2481, 0], ["Br", "4i", 0, 0, 0.1252], ["Br", "4j", 0.5, 0, 0.37], ["Br", "8l", 0, 0.2637, 0.3759]]}}, "values": {"formation_energy_eV_per_atom": -1.842, "energy_above_hull_meV_per_atom": 0, "cohesive_energy_eV_per_atom": 3.87, "band_gap_eV": 3.08, "gap_is_direct": false, "least_direct_gap_eV": 3.28, "density_g_per_cm3": 5.7, "volume_Å3_per_atom": 23.9, "magnetic_order": "none", "formation_energy_with_spin_orbit_eV_per_atom": -1.751, "band_gap_with_spin_orbit_eV": 2.65, "least_direct_gap_with_spin_orbit_eV": 2.86, "dimensions_of_bonding": 3, "is_polar": false, "nearest_neighbours_Å": {"Bi–O": 2.27, "Ca–O": 2.39, "Ca–Br": 2.67, "Bi–Br": 3.2}, "neighbours": {"Ca1 and Ca2": "6 Br at 2.67 to 2.99 Å [CaBr₆ octahedron, uneven bonds, angles 84 to 96°]", "Ca3": "4 O at 2.39 Å and 4 Br (2 at 3.15 and 2 at 3.28 Å) [CaO₄Br₄ square antiprism]", "Bi1 and Bi2": "4 O at 2.27 to 2.30 Å and 4 Br at 3.20 to 3.48 Å [1 more Br at 3.99 to 4.05 Å]", "O": "3 Bi (1 at 2.27, 1 at 2.29 and 1 at 2.30 Å) and 1 Ca at 2.39 Å", "Br1": "4 Ca (2 at 2.83 and 2 at 2.99 Å)", "Br2": "2 Ca at 2.67 Å (180° apart)", "Br3": "3 Ca (1 at 2.81 and 2 at 2.84 Å)", "Br4": "3 Ca (1 at 2.90 and 2 at 3.28 Å) and 2 Bi at 3.38 Å", "Br5": "4 Bi (2 at 3.20 and 2 at 3.28 Å)", "Br6": "2 Ca at 2.90 and 3.15 Å and 3 Bi (2 at 3.34 and 1 at 3.48 Å)"}, "shortest_distances_of_other_pairs_Å": {"Ca–Bi": 3.63, "Bi–Bi": 3.64}, "lowest_mixture_of_other_formulas": [{"formula": "BiOBr", "space_group": "P4/nmm", "share_of_atoms": 0.387, "formation_energy_eV_per_atom": -1.242, "structure_is_from": "the Materials Project"}, {"formula": "CaBiO2Br", "space_group": "P2_1/m", "share_of_atoms": 0.323, "formation_energy_eV_per_atom": -2.124, "structure_is_from": "OQMD"}, {"formula": "CaBr2", "space_group": "R-3m", "share_of_atoms": 0.29, "formation_energy_eV_per_atom": -2.313, "structure_is_from": "Alexandria"}], "energy_above_that_mixture_meV_per_atom": -4}, "notes_on_the_results": {"notes": ["Through its 6 Br, Ca1 shares edges with 4 Ca, and corners with 6 Ca (Ca–Br–Ca 120 to 180°) and 4 Bi. Through its 6 Br, Ca2 shares edges with 2 Ca, and corners with 6 Ca (Ca–Br–Ca 128 to 180°) and 6 Bi. Through its 4 O and 4 Br, Ca3 shares faces with 4 Bi, edges with 4 Bi, and corners with 6 Ca and 2 Bi. Through its 4 O and 4 Br, Bi1 shares faces with 4 Bi, edges with 2 Ca and 2 Bi, and corners with 4 Ca and 2 Bi. Through its 4 O and 4 Br, Bi2 shares faces with 2 Ca and 2 Bi, edges with 1 Ca and 3 Bi, and corners with 3 Ca and 4 Bi.", "The formation energy is relative to fcc Ca, rhombohedral Bi, O₂ molecules and solid Br₂.", "The CaBr₂ in the mixture lies 8 meV per atom below a measured form, which is in space group Pnnm (COD 4031227).", "The relaxed crystal is itself among the listed phases, one built by analogy with a form of Ca₅Bi₆O₈Cl₁₂.", "No moments survive from a start with parallel spins.", "The band gap is indirect, from the zone-boundary point k = (0.5, 0.5, 0.5) to Γ. The least direct gap lies at Γ. Here k is in the reciprocal axes of the conventional cell.", "Its band edges weren't searched for again with spin–orbit coupling, so its gap with that may be too wide."]}, "run_times": {"relaxation_and_ground_state": ["The learned potential PET-MAD, first guess at the structure, which DFT may not use (31 atoms): 17 s on 4 vCPUs (AMD EPYC).", "r²SCAN single point, 2 runs (31 atoms, 15 k-points): 20 s and 36 s (spin-polarised) on 4 vCPUs (Intel Xeon).", "r²SCAN relaxation, 2 runs (31 atoms): 23 s (15 k-points, 6 steps) and 50 s (60 k-points, 2 steps) on 16 vCPUs (Intel Xeon).", "r²SCAN single point with band energies, 2 runs (31 atoms, 15 k-points): 17 s (bands at 18 k-points) and 27 s (bands at 35 k-points) on 16 vCPUs (Intel Xeon).", "r²SCAN+SOC single point with band energies (31 atoms, 15 k-points, bands at 10 k-points): 51 s on 16 vCPUs (Intel Xeon).", "Together these used 50 vCPU-minutes."]}}